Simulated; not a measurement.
{"step": "Si2H6* + Cl* → SiH3SiH2* + HCl*", "face": "NiSi(010)", "about": "Part of a network of reactions for the thermal atomic layer deposition of NiSi on itself. The slab was cut from the crystal at rev-vdW-DF2's lattice (a = 5.156, b = 3.364, c = 5.600 Å), and is 6.7 Å thick, with its lowest 40% of atoms held and Ni and Si outermost. In rev-vdW-DF2 its surface energy is 16% above that of the lowest face that was tried, (111), at chemical potentials midway between those of the film's equilibria with its two neighbouring solids. In rev-vdW-DF2's tests of this slab with Cl, CO and an adatom, a finer k-mesh than the energies' moved an energy of adsorption by up to 0.01 eV (0.9%), a wider cell (where the site was the same) by 0.05 eV (3.9%), and more held layers by 0.03 eV (2.3%), where the percentages are of those energies' mean size. Large adsorbates in the wide cell also shift the top atoms sideways, by up to 0.5 Å, which those tests don't cover. ", "method": "Plane-wave PAW DFT in our DFT code. rev-vdW-DF2 made the structures and vibrations, from starts that learned potentials proposed, and r²SCAN+rVV10, optB88-vdW and RPBE are single points on those structures. optB88-vdW is close kin to rev-vdW-DF2, so their agreement shows little, and RPBE has no dispersion, so it binds large fragments too weakly. A star marks what is adsorbed. Each fragment is alone in its cell on a clean face, where a film that grows is crowded and rough. Energies are electronic, with no zero-point energy unless they say so. The slab is Ni40Si40, with its lowest 32 atoms held, in a cell of 1.16 nm² by 25 Å, with a dipole correction. Its k-mesh is 2×2 shifted for structures and 3×3 shifted for energies, which are extrapolated from a Gaussian smearing of 0.2 eV. Each energy had a search for lower electronic states. rev-vdW-DF2's also tested for a magnet, and the other methods have spin only where it found one. Wavenumbers are with the slab held still, so by the reduced mass the stretch of a bond to one of its atoms is too low, by up to about half where that atom is much the lighter. Reactants and products are each at their lowest found, and apart, from runs that aren't among those timed here. For a metal complex that any cycle doses, a whole silane, H2, O2, O3 and N2O, that is only among the forms in which it lands from the gas. Atoms count as bonded within 1.22 times the sum of their covalent radii plus 0.1 Å, and hollows of different stacking aren't told apart.", "search": "The learned potential PET-MAD began 36 scans and 80 guesses with the bonds half made, and refined the lowest, which it also tried at 24 other places. Another learned potential climbed from 32 copies of the lowest tops. A second search began from a low pose of Si2H6* that DFT had relaxed. DFT tried 6 of the lowest paths, and a lower one may exist. Moves between sites and conformers are taken to be faster than the step. One calculator jumped between all these structures, which is the likely cause of any warning on its trajectory's energy.", "known_errors": ["Against 15 barriers of small molecules on Ru, Rh, Ir and NiAl, derived from measurements (three are those of functionals that match molecular beams, one of them RPBE), the mean absolute error was 0.41 eV (46% of the mean size) in rev-vdW-DF2, 0.50 (55%) in r²SCAN+rVV10, 0.35 (39%) in optB88-vdW and 0.16 (18%) in RPBE. On average rev-vdW-DF2 put the 7 from the gas 0.56 eV (77%) too low, the 5 splittings on the surface 0.29 eV (31%) too low and the 3 recombinations 0.28 eV (22%) too high. In rev-vdW-DF2, 29 differences between them of over 0.2 eV (0.87 on average) were 58% off, and 86% had the right sign. So rev-vdW-DF2 missed our pass mark (0.2 eV and 25%, with differences under 50% off and 85% right in sign). RPBE met it. Trends between faces are barely tested. No measured case had a halogen, a precursor or a large ligand, or was on Mo or a silicide.", "A random 162 steps were searched again on PET-MAD alone, about three times as hard and from another seed. In rev-vdW-DF2 its top was over 0.1 eV lower (about 14% of a typical barrier) in 24, and that much higher in 11. Only 10 of the lower ones were converged saddles that lead to the products, and those were at most 0.5 eV lower.", "As a test of the program alone, VASP made r²SCAN+rVV10 single points on the same structures for 1099 steps of smaller fragments without spin. Its barriers differed from our DFT code's by a mean 0.004 eV (0.6% of their mean size), and by at most 0.03."], "outcome": "The top is a saddle that was converged on DFT's forces, with a negative curvature along its mode. DFT relaxations from its two sides gave the structures before and after it. Those could stop at 0.05 eV/Å, so either may be a shelf and no true minimum.", "top_above_the_reactants_eV": {"rev-vdW-DF2": 1.29, "r²SCAN+rVV10": 1.33, "optB88-vdW": 1.32, "RPBE": 1.26, "range": "0.07 eV, 5% of their mean size (0.04 eV without RPBE)"}, "rates": {"about": "By transition-state theory, at kT/h over the highest in free energy of the top and the two sides, with no tunnelling, diffusion or count of equivalent paths. Where two fragments meet, a constant is per site, and is to be multiplied by both coverages. The adsorbate's atoms vibrate harmonically on a rigid slab, with imaginary modes and those under 50 cm⁻¹ raised to that, which understates the entropy of what is loosely bound.", "°C": [200, 300, 400], "forward": {"rev-vdW-DF2_zero_point_change_to_the_top_eV": -0.11, "rev-vdW-DF2_prefactor_over_the_top_at_300_°C_per_s": "9.3e+12", "log10_rate_constant_per_s": {"rev-vdW-DF2": [0.4, 2.6, 4.2], "r²SCAN+rVV10": [0.0, 2.3, 3.9], "optB88-vdW": [0.0, 2.3, 4.0], "RPBE": [0.6, 2.8, 4.4], "range": [0.6, 0.5, 0.5], "range_without_RPBE": [0.4, 0.3, 0.3]}}, "backward": {"rev-vdW-DF2_zero_point_change_to_the_top_eV": -0.06, "rev-vdW-DF2_prefactor_over_the_top_at_300_°C_per_s": "1.3e+12", "log10_rate_constant_per_s": {"rev-vdW-DF2": [9.0, 9.6, 10.0], "r²SCAN+rVV10": [8.3, 9.0, 9.5], "optB88-vdW": [9.4, 9.9, 10.3], "RPBE": [8.0, 8.8, 9.3], "range": [1.4, 1.1, 1.0], "range_without_RPBE": [1.1, 0.9, 0.8]}}}, "in_rev-vdW-DF2": {"apart": {"Si2H6*": "Si to 2 Ni (×2); H to 1 Ni (×2)", "Cl*": "Cl to 1 Si", "HCl*": "no bond to the slab", "SiH3SiH2*": "Si to 1 Ni and 2 Si; H to 1 Si; Si to 2 Ni; H to 1 Ni"}, "along_the_path": {"before": {"eV_against_the_top_on_the_structures_mesh": -0.63, "parting_Si5–H8_Å": 1.69, "forming_H8–Cl9_Å": 3.05, "bonded": "Si to 2 Ni; H to 1 Ni; Si to 1 Ni and 1 Si; H to 1 Si; Cl to 2 Ni"}, "top": {"eV_against_the_top_on_the_structures_mesh": 0.0, "parting_Si5–H8_Å": 2.09, "forming_H8–Cl9_Å": 1.57, "bonded": "Si to 2 Ni; H to 1 Ni; Si to 1 Ni and 1 Si; Cl to 1 Ni"}, "after": {"eV_against_the_top_on_the_structures_mesh": -0.06, "parting_Si5–H8_Å": 2.49, "forming_H8–Cl9_Å": 1.34, "bonded": "Si to 2 Ni; H to 1 Ni; Si to 1 Ni and 1 Si; Cl to 1 Ni"}}, "at_the_top": {"bonds_to_the_slab_Å": {"Si1–Ni(s)": [2.3, 2.34], "H4–Ni(s)": [1.64], "Si5–Ni(s)": [2.32], "Si5–Si(s)": [2.33], "Cl9–Ni(s)": [2.35]}, "own_bonds_Å": {"Si1–H2": 1.5, "Si1–H3": 1.5, "Si1–H4": 1.67, "Si1–Si5": 2.73, "Si5–H6": 1.5, "Si5–H7": 1.5, "H8–Cl9": 1.57}, "bader_charge_e": -0.09, "bader_charges_e": {"Si1": 1.84, "H2": -0.64, "H3": -0.64, "H4": -0.5, "Si5": 1.43, "H6": -0.61, "H7": -0.63, "H8": 0.11, "Cl9": -0.44}, "work_function_eV": {"clean": 5.01, "with_it": 4.97}, "d_band_centre_of_the_bonded_atoms_when_clean_eV": -1.77, "largest_move_of_a_slab_atom_Å": 0.39, "wavenumbers_cm-1": "700i 58 72 96 166 198 211 254 284 325 439 456 475 495 562 622 736 750 839 893 915 1179 1455 2092 2103 2116 2130"}}, "run_times": ["a search for a fragment's poses with the learned potential PET-MAD (88 atoms): 516 s on 16 vCPUs (Intel Xeon).", "a search for a step's saddles with the learned potential PET-MAD, 2 runs (89 atoms): 3,290 to 5,077 s each on 16 vCPUs (AMD EPYC, Intel Xeon).", "rev-vdW-DF2 search for a saddle and its ends in our DFT code, with the learned potential PET-MAD choosing the steps, 3 runs (89 atoms): 335 to 6,121 s each on 16 vCPUs (AMD EPYC, Intel Xeon).", "rev-vdW-DF2 relaxation of a slab in our DFT code (80 atoms): 40 s on 16 vCPUs (Intel Xeon).", "rev-vdW-DF2 single point on a slab in our DFT code, with a search for lower electronic states, 3 runs (80 to 89 atoms): 38 to 689 s each on 16 vCPUs (Intel Xeon).", "r²SCAN+rVV10 single point on a slab in our DFT code, with a search for lower electronic states, 2 runs (80 to 89 atoms): 284 to 477 s each on 16 vCPUs (Intel Xeon).", "optB88-vdW single point on a slab in our DFT code, with a search for lower electronic states, 2 runs (80 to 89 atoms): 35 to 55 s each on 16 vCPUs (AMD EPYC).", "RPBE single point on a slab in our DFT code, with a search for lower electronic states, 2 runs (80 to 89 atoms): 28 to 44 s each on 16 vCPUs (AMD EPYC).", "searches for saddles and their ends with a learned potential, and not DFT (89 atoms): 18 s on one shared H100.", "rev-vdW-DF2 force constants of an adsorbate by finite differences in our DFT code, 2 runs (89 atoms): 260 to 398 s each on 16 vCPUs (AMD EPYC)."]}